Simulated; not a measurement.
{"title": "First ligand exchange, on hydroxylated anatase TiO₂(001), with 4.7 terminal OH per nm²: Ti(OEt)₄ monomer binds at O–H and loses OEt as EtOH", "sort": "first ligand exchange", "process": "Steps of this sort occur in a precursor's half-cycle of atomic layer deposition. These molecules and this surface are one of many combinations that were calculated for comparison, and need not be a working process.", "equation": "O–H* + Ti(OEt)₄ → O–Ti(OEt)₃* + EtOH", "notation": "A star marks what is bound to the surface. OEt is ethoxo. Ti(OEt)₄ arrives as a monomer. Such compounds can form dimers or chains, and the energies leave out what it takes to part those.", "surface": "hydroxylated anatase TiO₂(001), with 4.7 terminal OH per nm²", "molecules": ["Ti(OEt)₄, tetraethoxotitanium", "EtOH, ethanol"], "series": [{"series": "on several surfaces: Ti(OEt)₄ monomer binds at X–H and loses OEt as EtOH", "what_changes": "the surface", "here": "hydroxylated anatase TiO₂(001), with 4.7 terminal OH per nm²"}, {"series": "on hydroxylated anatase TiO₂(001), with 4.7 terminal OH per nm²: TiL₄ binds at O–H and loses L as HL", "what_changes": "the ligand L", "here": "OEt (monomer)"}, {"series": "on hydroxylated anatase TiO₂(001), with 4.7 terminal OH per nm²: Ti(OEt)₄ monomer loses one OEt after another, the first as it arrives from the gas", "what_changes": "the number of ligands already lost", "here": 0}], "method": {"slab": "The slab was cut from the bulk crystal, with 4 trilayers, of which the lowest 2 are held. Split water has opened every third row of its Ti–O–Ti bridges, at places that were sought with the learned potential PET-MAD and ranked in r²SCAN+rVV10. Its back has the same ending, which is held too. The cell has r²SCAN+rVV10's own lattice constants. The spacing of the opened rows is this cell's, and the slab leaves out the real clean face's reconstruction. One OH in six gives no hydrogen bond. For this record DFT relaxed all but the 63 held atoms of the slab's 126 (Ti₃₆H₁₂O₇₈), in a periodic cell of 11.33 by 11.33 Å at 90° (1.28 nm²) that is 30 Å high.", "dft": "Plane-wave PAW DFT in our DFT code, with a cutoff of 540 eV (around which the plane waves fade out), a 2×2 mesh of k-points shifted from Γ by 0.5 and 0.5 of a step, Gaussian smearing of 0.01 eV and a dipole correction. Each gas is one molecule in a box, at the same cutoff. Structures were converged on r²SCAN+rVV10's own forces, to 0.03 eV/Å unless a doubt says otherwise, by our optimiser, in which a learned potential only chooses the next point. Each energy is then a single point with a search for lower electronic states, magnetic ones included. The values in HSE06-D3(BJ), rev-vdW-DF2, RPBE and ωB97M-V are such single points on r²SCAN+rVV10's structures, and not those methods' own minima or saddles. RPBE has no dispersion term, so can put a state that dispersion binds, as it does a large adsorbed molecule, far too high.", "search": "Paths were searched with the potential PET-MAD (PET-MAD-S 1.6, learned from r²SCAN without spin), with D3(BJ) added. From 26 choices of reacting atoms it relaxed 285 poses with the bonds half made, tried to climb from 37 of them to saddles, and drove the bonds from 20 other starts, and found 36 paths, repeats included. The choices were of these sorts: at an OH bonded to one Ti, with that group's own hydrogen; at an OH bonded to one Ti, with the proton of a neighbour, an OH bonded to one Ti; at an OH bonded to one Ti, with that group's own hydrogen, from a start that also touches an OH bonded to one Ti; at an OH bonded to one Ti, with that group's own hydrogen, from a start that also touches an O atom bonded to three Ti. A second learned potential made 192 further searches for saddles and relaxed 200 poses of the adsorbed gas. 4 of the lowest paths were then tried in DFT. The record gives one that runs downhill from the gas if there is one, and otherwise the lowest, preferring those without side reactions. A lower path, or another reaction altogether, may exist. Any barrier between the gas and the path's start wasn't searched for in DFT.", "warnings": "The optimiser's points go through the program's interface for dynamics, which can warn of a trajectory's energy whenever the search jumps to an unrelated structure. A real change of electronic state at a given structure shows against its single point, and is then listed as a doubt."}, "known_errors": ["This sort of step missed our check against measurements. Against 4 measured apparent activation energies, of silanes with silica's OH and of water with Al–CH₃, with zero-point terms added, r²SCAN+rVV10 was off by 0.27 eV on average (31% of their mean size), and too low in 2. On the same structures the error was 0.26 eV (30%) in HSE06-D3(BJ), 0.28 eV (33%) in rev-vdW-DF2, 0.48 eV (56%) in RPBE. Of 5 differences over 0.3 eV between those cases, r²SCAN+rVV10 had the right sign in 3, and was off by 0.45 eV (55%) on average. One reference was measured in supercritical CO₂, and one is our slope through two measured rates. No barrier of a metal precursor, or on a nitride, was checked. As a rough test of energies, one molecule's ligand exchanges in r²SCAN+rVV10 released this share of a whole cycle's measured heat, which includes the film's condensation: 72% for Al₂O₃.", "In 97 random steps of this kind, searched with one potential, a second search with twice the tries found a path more than 0.1 eV lower, or one with no barrier, in 16, where barriers averaged 0.9 eV. Three slower ones hadn't ended, and neither search can find a mechanism that wasn't among its routes.", "On our structures, mostly of non-metals, VASP's single points repeated 133 of r²SCAN+rVV10's barriers to 0.008 eV on average (1% of their mean size), and 159 reaction energies to 0.012 eV (1%). A finer k-mesh moved such values by under 0.01 eV on average (under 1%), and by 0.17 eV at most.", "Energies are electronic ones, extrapolated to no smearing, with no zero-point, thermal or entropy terms and no spin–orbit coupling. They hold for this slab and coverage, and the slab's size wasn't varied for this case."], "doubts": ["Some of these results are doubtful; see the notes after them."], "reacting_bonds": {"site_and_mechanism": "at an OH bonded to one Ti, with the proton of a neighbour, an OH bonded to one Ti", "bonds_to_form": ["H125–O130", "Ti127–O119"], "bonds_to_break": ["O118–H125"], "bonds_free_to_break_or_stay": ["Ti127–O130"]}, "outcome": "No barrier was found along this path. DFT followed it downhill to the reacted state. It starts 0.32 eV below the reactants apart, with the gas's nearest atom 2.5 Å from one of the surface's. The gas can also stay whole, as the adsorbed complex, and the barrier from that is unknown. The path's largest rise is from the path's end to the products apart.", "values": [{"quantity": "barrier from the path's start to its end", "definition": "No saddle was found, in r²SCAN+rVV10. The other methods didn't test that.", "eV": {"r²SCAN+rVV10": 0.0}}, {"quantity": "largest rise", "definition": "Each method's own largest rise from one state to a later one, between the reactants and the products, among the states that it calculated, but for the adsorbed complex. In r²SCAN+rVV10 it's from the path's end to the products apart.", "eV": {"r²SCAN+rVV10": 0.69, "HSE06-D3(BJ)": 0.5, "rev-vdW-DF2": 0.5, "RPBE": 0.56, "ωB97M-V": 0.61}, "agreement": "The slab's 4 methods with dispersion span 0.19 eV, or 28% of r²SCAN+rVV10's value."}, {"quantity": "adsorption energy", "definition": "The energy of the adsorbed complex less that of the reactants apart. It's negative where the gas binds, before it reacts. Only places near the reacting sites were searched.", "eV": {"r²SCAN+rVV10": -2.27, "HSE06-D3(BJ)": -2.28, "rev-vdW-DF2": -1.66, "RPBE": 0.92, "ωB97M-V": -2.37}, "agreement": "The slab's 4 methods with dispersion agree on the sign, and span 0.71 eV, or 31% of r²SCAN+rVV10's value. RPBE, without dispersion, has the opposite sign to r²SCAN+rVV10."}, {"quantity": "reaction energy", "definition": "The energy of the products apart less that of the reactants apart. It's negative where the step releases energy. The surface after was relaxed from this path's end, and may not be in its lowest form.", "eV": {"r²SCAN+rVV10": -0.9, "HSE06-D3(BJ)": -1.16, "rev-vdW-DF2": -0.78, "RPBE": -0.04, "ωB97M-V": -0.97}, "agreement": "The slab's 4 methods with dispersion agree on the sign, and span 0.38 eV, or 42% of r²SCAN+rVV10's value. RPBE, without dispersion, has the same sign as r²SCAN+rVV10."}, {"quantity": "reaction energy to the lowest product found", "definition": "The same equation's energy, to the lowest product of a separate search over sites and conformers, which a learned potential proposed and DFT relaxed. No path to that product was calculated. This case's series take this value. Its route or site, before it relaxed: at an OH bonded to one Ti, with the proton of a neighbour, an OH bonded to one Ti. In it O118 is bonded to H122, Ti104, Ti127 and Ti108; O119 is bonded to Ti108 and Ti127; H122 is bonded to O118; Ti127 is bonded to O146, O130, O119, O154 and O118. It's the lower of the two in r²SCAN+rVV10, but in RPBE the product of the plain reaction energy lies lower.", "eV": {"r²SCAN+rVV10": -1.65, "HSE06-D3(BJ)": -1.65, "rev-vdW-DF2": -1.26, "RPBE": 0.27, "ωB97M-V": -1.65}, "agreement": "The slab's 4 methods with dispersion agree on the sign, and span 0.39 eV, or 24% of r²SCAN+rVV10's value. RPBE, without dispersion, has the opposite sign to r²SCAN+rVV10."}, {"quantity": "reaction energy before anything leaves", "definition": "The energy of the path's end less that of the reactants apart.", "eV": {"r²SCAN+rVV10": -1.59, "HSE06-D3(BJ)": -1.66, "rev-vdW-DF2": -1.28, "RPBE": 0.56, "ωB97M-V": -1.58}, "agreement": "The slab's 4 methods with dispersion agree on the sign, and span 0.38 eV, or 24% of r²SCAN+rVV10's value. RPBE, without dispersion, has the opposite sign to r²SCAN+rVV10."}, {"quantity": "desorption energy of what leaves", "definition": "The energy of the products apart less that of the path's end. It includes the surface's relaxation afterwards, and no barrier to it was searched for.", "eV": {"r²SCAN+rVV10": 0.69, "HSE06-D3(BJ)": 0.5, "rev-vdW-DF2": 0.5, "RPBE": -0.6, "ωB97M-V": 0.61}, "agreement": "The slab's 4 methods with dispersion agree on the sign, and span 0.19 eV, or 28% of r²SCAN+rVV10's value. RPBE, without dispersion, has the opposite sign to r²SCAN+rVV10."}], "notes": ["DFT's first path had no barrier, and ended on the surface, before anything left, at -1.59 eV from the reactants apart in r²SCAN+rVV10. It then tried the proposed paths whose products the potential put lower. That gave a path whose saddles and end reach -1.57 eV, and whose last energy, with any further reactions, is -0.91 eV. It was less sound or not clearly better, so this record gives the first. The first's last energy is -0.90 eV."], "states": {"about": "All of these are r²SCAN+rVV10's, unless a key names another method. An atom's number is its place in the cell, and a bonded neighbour is any atom within about 1.3 times the sum of the covalent radii, which at a saddle can be a mere contact. Energies count from the surface before the step, with any arriving gas far away. Stiff vibrations are the harmonic ones above 1300 cm⁻¹, of the atoms around the reacting bonds alone. A slab's gap and edges are those of the whole thin slab at its k-points, surface states and underside included, so they aren't the material's own. Those points omit Γ, so they can overstate even the slab's gap, and serve only to compare states. Where a molecule has no bound empty level, its LUMO is a state of its box. The dipole is the whole cell's, and is positive where its positive end is on top.", "in_order": [{"state": "the surface before the step", "is": "a minimum", "lengths_Å": {"O118–H125": 0.97}, "stiff_vibrations_per_cm": [3107, 3618], "bonded_neighbours_Å": {"O118": "H125 0.97, Ti104 1.84", "O119": "H122 0.99, Ti108 1.75", "H125": "O118 0.97"}, "bader_charges_e": {"O118": -1.18, "O119": -1.13, "H125": 0.62}, "gap_eV": {"r²SCAN+rVV10": 3.1, "HSE06-D3(BJ)": 4.25}, "band_edges_from_the_vacuum_eV": {"r²SCAN+rVV10": {"highest_filled": -8.0, "lowest_empty": -4.9}, "HSE06-D3(BJ)": {"highest_filled": -8.79, "lowest_empty": -4.54}}, "dipole_e_Å": 0.01}, {"state": "the arriving gas", "is": "a molecule of TiC₈H₂₀O₄", "lengths_Å": {"Ti127–O130": 1.8}, "stiff_vibrations_per_cm": [1383, 1505, 2980, 3012], "bonded_neighbours_Å": {"Ti127": "O146 1.80, O130 1.80, O154 1.81, O138 1.81", "O130": "C129 1.40, Ti127 1.80"}, "bader_charges_e": {"Ti127": 2.26, "O130": -1.17}, "homo_lumo_gap_eV": {"r²SCAN+rVV10": 4.67, "HSE06-D3(BJ)": 5.94}}, {"state": "the adsorbed complex", "is": "a minimum off the path, the lowest that was found with the gas whole, which may lie at another site", "energy_eV": -2.27, "lengths_Å": {"Ti127–O130": 1.77, "Ti127–O113": 1.96, "O146–Ti100": 2.02}, "stiff_vibrations_per_cm": [1397, 1492, 2998, 3040, 3081, 3603], "bonded_neighbours_Å": {"Ti100": "O109 1.79, O91 1.92, O94 1.93, O113 2.01, O146 2.02, O83 2.03", "O113": "Ti105 1.89, Ti127 1.96, Ti100 2.01", "Ti127": "O130 1.77, O154 1.78, O138 1.96, O113 1.96, O146 2.00", "O130": "C129 1.41, Ti127 1.77", "O146": "C145 1.43, Ti127 2.00, Ti100 2.02"}, "bader_charges_e": {"Ti100": 2.36, "O113": -1.2, "Ti127": 2.31, "O130": -1.16, "O146": -1.19, "sum over the atoms from the gas": 0.1}, "gap_eV": {"r²SCAN+rVV10": 2.87, "HSE06-D3(BJ)": 4.01}, "dipole_e_Å": 0.92, "other_bonds_since_the_reactants": "Ti100–O146, Ti105–O138, Ti106–O116 and O113–Ti127 formed"}, {"state": "the path's start", "is": "no minimum, but the point from which DFT's free relaxation began, as the potential's search placed it", "energy_eV": -0.32, "lengths_Å": {"H125–O130": 3.14, "Ti127–O119": 4.29, "O118–H125": 0.97, "Ti127–O130": 1.83}}, {"state": "the path's end", "is": "a minimum", "energy_eV": -1.59, "lengths_Å": {"H125–O130": 1.0, "Ti127–O119": 2.14, "O118–H125": 1.58, "Ti127–O130": 2.08}, "stiff_vibrations_per_cm": [1376, 1505, 1530, 2593, 2941, 3040, 3096], "bonded_neighbours_Å": {"O118": "Ti104 1.72", "O119": "H122 1.02, Ti108 1.87, Ti127 2.14", "H125": "O130 1.00", "Ti127": "O138 1.79, O146 1.79, O154 1.81, O130 2.08, O119 2.14", "O130": "H125 1.00, C129 1.45, Ti127 2.08"}, "bader_charges_e": {"O118": -1.12, "O119": -1.24, "H125": 0.65, "Ti127": 2.29, "O130": -1.22}, "gap_eV": {"r²SCAN+rVV10": 2.16, "HSE06-D3(BJ)": 3.27}, "dipole_e_Å": 0.49}, {"state": "the surface after the step", "is": "a minimum", "lengths_Å": {"Ti127–O119": 1.9}, "stiff_vibrations_per_cm": [3089], "bonded_neighbours_Å": {"O118": "H122 1.00, Ti104 1.77", "O119": "Ti108 1.79, Ti127 1.90", "Ti127": "O138 1.77, O154 1.78, O146 1.79, O119 1.90"}, "bader_charges_e": {"O118": -1.18, "O119": -1.16, "Ti127": 2.27}, "gap_eV": {"r²SCAN+rVV10": 2.28, "HSE06-D3(BJ)": 3.41}, "band_edges_from_the_vacuum_eV": {"r²SCAN+rVV10": {"highest_filled": -6.72, "lowest_empty": -4.44}, "HSE06-D3(BJ)": {"highest_filled": -7.52, "lowest_empty": -4.11}}, "dipole_e_Å": 0.33, "other_bonds_since_the_reactants": "O118–H122 formed, and O119–H122 parted"}, {"state": "the leaving gas", "is": "a molecule of C₂H₆O", "lengths_Å": {"H125–O130": 0.96}, "stiff_vibrations_per_cm": [1436, 1520, 2966, 2993, 3826], "bonded_neighbours_Å": {"H125": "O130 0.96", "O130": "H125 0.96, C129 1.43"}, "bader_charges_e": {"H125": 0.56, "O130": -1.11}, "homo_lumo_gap_eV": {"r²SCAN+rVV10": 6.35, "HSE06-D3(BJ)": 6.97}}]}, "structures": {"about": "Positions in Å of the reacting groups and the atoms that hold them, with the vacuum along +z. The slab is periodic in its plane, so two bonded atoms may be printed a cell apart. The minima and saddles are r²SCAN+rVV10's.", "the path's start": "Ti104 7.54 1.40 15.49; Ti108 7.56 6.07 15.57; O118 7.35 2.50 16.97; O119 7.63 5.07 17.01; H122 7.60 4.08 17.06; H125 6.50 2.46 17.42; Ti127 6.04 5.20 21.00; C128 6.54 1.36 20.54; C129 5.51 2.39 20.97; O130 5.65 3.59 20.23; H131 6.38 1.04 19.51; H132 7.55 1.78 20.62; H133 6.48 0.48 21.19; H134 4.50 2.00 20.82; H135 5.62 2.59 22.04; C136 9.73 6.52 20.50; C137 9.13 5.19 20.92; O138 7.80 5.35 21.34; H139 10.78 6.39 20.23; H140 9.66 7.24 21.31; H141 9.20 6.91 19.63; H142 9.18 4.47 20.10; H143 9.70 4.77 21.76; C144 2.79 5.25 22.18; C145 3.92 5.17 23.19; O146 5.18 5.27 22.59; H147 2.89 4.46 21.43; H148 2.81 6.21 21.67; H149 1.82 5.13 22.67; H150 3.82 5.97 23.93; H151 3.87 4.22 23.74; C152 4.62 8.63 20.83; C153 5.71 7.97 20.02; O154 5.52 6.57 19.94; H155 3.64 8.48 20.37; H156 4.80 9.71 20.91; H157 4.59 8.21 21.84; H158 5.73 8.36 19.00; H159 6.69 8.18 20.47", "the path's end": "Ti104 7.58 1.35 15.49; Ti108 7.54 6.01 15.55; O118 7.84 2.49 16.76; O119 7.48 4.95 17.09; H122 7.74 3.97 16.91; H125 6.78 2.76 17.90; Ti127 6.45 5.24 18.93; C128 6.03 0.83 19.10; C129 5.67 2.23 19.52; O130 6.21 3.20 18.60; H131 5.58 0.58 18.14; H132 7.11 0.69 19.02; H133 5.66 0.12 19.84; H134 4.59 2.37 19.54; H135 6.08 2.46 20.51; C136 9.51 7.29 19.13; C137 9.32 5.83 19.48; O138 7.98 5.54 19.81; H139 10.55 7.49 18.89; H140 9.21 7.93 19.97; H141 8.90 7.56 18.26; H142 9.63 5.20 18.64; H143 9.93 5.55 20.35; C144 2.89 4.81 20.19; C145 4.13 4.89 21.05; O146 5.30 5.07 20.30; H147 2.94 3.96 19.50; H148 2.77 5.71 19.59; H149 2.00 4.68 20.82; H150 4.05 5.73 21.75; H151 4.24 3.98 21.65; C152 4.36 8.30 19.31; C153 5.67 8.13 18.57; O154 5.89 6.79 18.19; H155 3.53 7.94 18.70; H156 4.19 9.35 19.54; H157 4.37 7.74 20.25; H158 5.67 8.74 17.66; H159 6.51 8.47 19.19"}, "notes_on_the_results": {"doubts": ["By the surface after the step, O119–H122 parted too. The equation doesn't show that, and the energies include it.", "This path's product lies 0.8 eV above the lowest that was found in r²SCAN+rVV10, so the rise to it is this path's alone, and the step's may be far lower."]}, "run_times": ["search for the step's paths with the learned potential PET-MAD and D3(BJ) (159 atoms): 9,387 s on 16 vCPUs (AMD EPYC).", "first guesses at the step's saddles with the learned potential PET-MAD and D3(BJ) (159 atoms): 884 s on 16 vCPUs (AMD EPYC).", "searches for saddles and their ends with a learned potential, and not DFT, 3 runs (159 atoms): 39 to 323 s each on one shared H100.", "turning groups about their bonds, with no energies: 6 s on 4 vCPUs (AMD EPYC).", "relaxations with a learned potential, and not DFT, 2 runs (150 to 159 atoms): 61 to 72 s each on one shared H100.", "checks of the proposed structures with the learned potential PET-MAD and D3(BJ), 2 runs (159 atoms): 152 to 586 s each on 8 vCPUs (AMD EPYC).", "r²SCAN+rVV10 relaxation in our DFT code, with the learned potential PET-MAD choosing the steps, 12 runs (126 to 159 atoms): 88 to 1,213 s each on 16 vCPUs (AMD EPYC, Intel Xeon).", "r²SCAN+rVV10 single point in our DFT code, with a search for lower electronic states, 16 runs (126 to 159 atoms): 220 to 1,170 s each on 16 vCPUs (AMD EPYC, Intel Xeon, Intel Xeon 6975P-C).", "r²SCAN+rVV10 relaxation of a molecule in our DFT code, with the learned potential PET-MAD choosing the steps (33 atoms): 237 s on 16 vCPUs (AMD EPYC).", "r²SCAN+rVV10 single point of a molecule in our DFT code, with a search for lower electronic states (33 atoms): 43 s on 16 vCPUs (AMD EPYC).", "r²SCAN+rVV10 search for saddles and their ends in our DFT code, with the learned potential PET-MAD choosing the steps, 2 runs (159 atoms): 2,892 to 5,677 s each on 16 vCPUs (AMD EPYC, Intel Xeon).", "search for the lowest product with the learned potential PET-MAD and D3(BJ) (159 atoms): 1,046 s on 16 vCPUs (AMD EPYC).", "r²SCAN+rVV10 relaxation of a molecule in our DFT code, with the learned potential PET-MAD choosing the steps, 3 runs (9 atoms): 18 to 47 s each on 8 vCPUs (AMD EPYC, Intel Xeon).", "r²SCAN+rVV10 single point of a molecule in our DFT code, with a search for lower electronic states, 3 runs (9 atoms): 29 to 73 s each on 8 vCPUs (AMD EPYC, AMD EPYC 9755, Intel Xeon).", "rev-vdW-DF2 single point in our DFT code, with a search for lower electronic states, 2 runs (126 to 150 atoms): 188 to 217 s each on 16 vCPUs (AMD EPYC, Intel Xeon).", "RPBE single point in our DFT code, with a search for lower electronic states, 2 runs (126 to 150 atoms): 149 to 253 s each on 16 vCPUs (AMD EPYC, Intel Xeon).", "HSE06-D3(BJ) single point in our DFT code, with a search for lower electronic states (150 atoms): 41 s on one H100.", "ωB97M-V single point in our DFT code, with a search for lower electronic states, 2 runs (126 to 150 atoms): 94 to 119 s each on one H100.", "rev-vdW-DF2 single point of a molecule in our DFT code, with a search for lower electronic states (33 atoms): 162 s on 16 vCPUs (Intel Xeon).", "RPBE single point of a molecule in our DFT code, with a search for lower electronic states (33 atoms): 18 s on 16 vCPUs (AMD EPYC).", "HSE06-D3(BJ) single point of a molecule in our DFT code, with a search for lower electronic states (33 atoms): 14 s on one H100.", "ωB97M-V single point of a molecule in our DFT code, with a search for lower electronic states (33 atoms): 44 s on one H100.", "rev-vdW-DF2 single point of a molecule in our DFT code, with a search for lower electronic states, 2 runs (9 atoms): 22 to 25 s each on 8 vCPUs (AMD EPYC 9755, Intel Xeon).", "RPBE single point of a molecule in our DFT code, with a search for lower electronic states, 2 runs (9 atoms): 11 to 17 s each on 8 vCPUs (AMD EPYC 9755, Intel Xeon).", "HSE06-D3(BJ) single point of a molecule in our DFT code, with a search for lower electronic states, 2 runs (9 atoms): 24 to 28 s each on 8 vCPUs (AMD EPYC, AMD EPYC 9755).", "ωB97M-V single point of a molecule in our DFT code, with a search for lower electronic states, 2 runs (9 atoms): 46 to 84 s each on 8 vCPUs (AMD EPYC, AMD EPYC 9755).", "HSE06-D3(BJ) single point in our DFT code, with a search for lower electronic states (126 atoms): 33 s on one H200.", "rev-vdW-DF2 single points on 3 structures in our DFT code, with a search for lower electronic states, 2 runs (159 atoms): 541 to 613 s each on 16 vCPUs (AMD EPYC, Intel Xeon).", "RPBE single points on 3 structures in our DFT code, with a search for lower electronic states, 2 runs (159 atoms): 439 to 859 s each on 16 vCPUs (AMD EPYC, Intel Xeon).", "HSE06-D3(BJ) single points on 3 structures in our DFT code, with a search for lower electronic states, 2 runs (159 atoms): 112 to 118 s each on one H100.", "ωB97M-V single points on 3 structures in our DFT code, with a search for lower electronic states, 2 runs (159 atoms): 334 to 336 s each on one H100.", "r²SCAN+rVV10 force constants by finite differences in our DFT code, 7 runs (33 to 159 atoms): 1,002 to 2,562 s each on 16 vCPUs (AMD EPYC, Intel Xeon).", "r²SCAN+rVV10 force constants by finite differences in our DFT code, 2 runs (9 atoms): 146 to 156 s each on 8 vCPUs (AMD EPYC, AMD EPYC 9755)."]}